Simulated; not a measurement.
{"title": "Selective deposition: HfCp(NMe₂)₃ [(cyclopentadienyl)tris(dimethylamido)hafnium] on a layer of the inhibitor MeSO₃H [methanesulfonic acid] on amorphous SiO₂ with 4.1 OH per nm²", "layer": {"each_molecule_binds_by": "MeSO₃H + OH* → CH₃SO₃* + H₂O", "molecules_in_the_full_cell": 5, "molecules_per_nm2": 3.4, "note": "The layer is taken as given here, whether or not it would form and last at a process's temperature."}, "notation": "A star marks what is bound to the surface, and an inhibitor's group is written as its formula in square brackets.", "series": [{"series": "Selective deposition: HfCp(NMe₂)₃ [(cyclopentadienyl)tris(dimethylamido)hafnium] on a layer of MeSO₃H [methanesulfonic acid] on each surface", "what_changes": "the surface"}, {"series": "Selective deposition: each precursor on a layer of MeSO₃H [methanesulfonic acid] on amorphous SiO₂ with 4.1 OH per nm²", "what_changes": "the precursor"}, {"series": "Selective deposition: HfCp(NMe₂)₃ [(cyclopentadienyl)tris(dimethylamido)hafnium] on a layer of each inhibitor on amorphous SiO₂ with 4.1 OH per nm²", "what_changes": "the inhibitor"}], "method": {"slab": "The slab was cut from a glass that the learned potential PET-MAD-S 1.6 quenched from the melt, and that r²SCAN+rVV10 relaxed to zero stress. Its lower part is held, and the cut bonds there are capped with H or OH. That potential chose which silanols to condense, and annealed the top, and r²SCAN+rVV10 then chose among several forms. Learned potentials proposed the layer's packing. For this record DFT relaxed all but the 34 held atoms of the slab's 131 (Si₂₉C₅H₂₂S₅O₇₀), in a periodic cell of 12.05 by 12.04 Å at 91° (1.45 nm²) that is 30 Å high. Those atoms and that height are the full layer's.", "dft": "Plane-wave PAW DFT, with a cutoff of 540 eV (around which the plane waves fade out), the Γ point alone, Gaussian smearing of 0.01 eV and a dipole correction. Each gas is one molecule in a box, at the same cutoff. Structures were converged on r²SCAN+rVV10's own forces, to 0.05 eV/Å, or at worst 0.1, unless a doubt says otherwise, by our optimiser, in which a learned potential only chooses the next point. Each energy is then a single point with a search for lower electronic states, magnetic ones included. The values in HSE06-D3(BJ), optB88-vdW, rev-vdW-DF2 and ωB97M-V are such single points on r²SCAN+rVV10's structures, and not those methods' own minima or saddles.", "search": "The structures were proposed by the potential PET-MAD (PET-MAD-S 1.6, learned from r²SCAN without spin), with D3(BJ) added. For binding, the whole precursor was dropped on the layer from up to 32 starts, and the lowest were briefly annealed with the layer. A reaction's own start counts as bound too, unless the potential's way in to it has a hump that would hinder it. A lower start behind such a hump is noted, or listed as a reaction if it binds by over 1.8 eV. Each search's energies count from the lowest, in DFT, of a few forms of the layer alone, among them any lower one that it had itself made. These reactions were searched, unless a note says otherwise: the sort that is fastest on the clean face and up to two others, at the roomiest places that the layer leaves, and the likeliest of a few sorts of attack on the inhibitor. For each, the precursor was lowered into the layer from up to 32 starts, held with its bonds half made, and annealed. The lowest structures were climbed to saddles, or scanned along those bonds. Where the top was low, the precursor was also drawn back out by stages, to look for a higher point on its way in. DFT then converged the best path's top and its products, but didn't follow the path between them. A saddle has a negative curvature in DFT along the reacting bonds, and may have soft unstable motions besides. Where none was reached, the top is a structure that springs held, without the springs' energy, which can lie above or below the true saddle. Where the way in has a top too, the values are for the one whose free energy at 500 K is estimated to be higher, and each rate takes whichever is higher by its own method and temperature. A second learned potential also annealed some of the best structures, and its structure is used where DFT found that clearly lower. A lower pose or path, or another reaction altogether, may exist.", "states": "All of these are r²SCAN+rVV10's, unless a key names another method. An atom's number is its place in the cell, and a bonded neighbour is any atom within about 1.3 times the sum of the covalent radii, which at a saddle can be a mere contact. Energies count from the surface before the step, with any arriving gas far away. A slab's gap and edges are those of the whole thin slab at its k-points, surface states and underside included, so they aren't the material's own. The dipole is the whole cell's, and is positive where its positive end is on top. The room above a site is the mean distance to the inhibitors' nearest heavy atom from points 1.5, 3 and 4.5 Å above it, each counted up to 6 Å. Positions are those of the precursor and the atoms that hold it, with the vacuum along +z.", "rates": "Rates are by transition-state theory, from each named method's energies on r²SCAN+rVV10's structures, with a value for each temperature. The spread is the range of the methods' logarithms. rev-vdW-DF2 and optB88-vdW are close kin, so their agreement shows little. Gases are ideal, with their translation, rigid rotation, symmetry number and spin. Calculated vibrations are r²SCAN+rVV10's harmonic ones, of the whole molecule and of the surface's light atoms that it engages. A small imaginary one counts as real, and any under 50 cm⁻¹ is raised to that. Estimated vibrations come from a rule of ours, which turns a gas's rigid motions into soft vibrations and is fitted to calculated ones, so their prefactors are only typical ones. On 919 calculated states, most of them outside that fit, it misses the free energy's thermal part by 12% on average (about 13-fold in a rate at 280 °C), and by far more with bulky ligands, so it's shifted to match a like calculated state where there is one. For a bulky precursor that is bonded or reacting on an insulator's layer, that shift instead comes from fits of ours to how tightly its structure is held, made on about 4,000 calculated states. With each face left out in turn, they miss those states' thermal part by 5% on average (about threefold in a rate at 250 °C). They're less sure in the most crowded states, and at a top that is no saddle. Every site is taken to cover 0.2 nm², to match the calculated one, to ignore its neighbours and to trap each molecule that strikes it while it's empty. Desorption follows from that by detailed balance. “At once” marks a constant over kT/h, about 10¹³ s⁻¹, where this theory fails and no spread is given. A reaction's rate is how fast an unreacted site is converted for good, if that were its only reaction. A product can fall back until its by-product leaves, or until a further step uses it up, which is assumed to take a second. Only the time that a site spends unreacted is counted, so a rate can exceed that step's. The rate includes the wait for a molecule, so it can't exceed the collisions, and methods that all reach that limit may still differ on the barrier. Tunnelling, other conformers and a weakly bound molecule's free gliding are left out, so the spread isn't the whole error. These are single steps on an ideal face, and not rates of growth."}, "known_errors": ["This method's transition states missed our check against measurements: r²SCAN+rVV10 put 18 of 19, mostly of small molecules on silicon and metals, lower against the gas than experiments do, and was off by 0.38 eV on average (76% of their mean size, or 3.7 decades in a rate at 250 °C), and rev-vdW-DF2 by 0.30 eV (59%). A second check judged r²SCAN+rVV10's mean errors by pass marks that we fixed beforehand. Its measurements are mostly of small molecules, and its desorptions mostly of weakly bound ones, near 200 K. The 55 free-energy barriers to desorption from metals were 22% off, mostly too high, which passes, but is no better than guessing one value for all (rev-vdW-DF2 was 30% off, mostly too low, and misses). Without Au and Ag r²SCAN+rVV10's error is 32%, which would miss. The 31 on bare oxides and graphite were 18% off, which passes (rev-vdW-DF2 was 29% off, and misses). The 20 prefactors of desorption were 1.5 decades off, mostly too high, which only just passes, but is no better than guessing one value for all. The 16 free-energy barriers to a first reaction on metals were 26% off, mostly too low, which misses (rev-vdW-DF2 was 26% off, mostly too low, and misses). The 14 free-energy barriers to a layer's decomposition on metals were 51% off, mostly too high, which misses, and is no better than guessing one value for all (rev-vdW-DF2 was 50% off, and misses). The worst was four times too high, in a perfect layer that left its fragments no free site, and 3 more layers gave no value. The 10 chances that a precursor reacts at a collision were 4.2 decades off, too high in 8, which misses, and is no better than guessing one value for all (rev-vdW-DF2 was 4.0 decades off, too high in 8, and misses). About half of those references are our estimates from the dose that saturates a face, whereas the calculation is for its best site. The 12 chances that H₂ or CH₄ reacts at a collision with a metal were 1.6 decades off, too high in 12, which passes (rev-vdW-DF2 was 1.0 decades off, too high in 10, and passes). The 43 full layers' densities were 27% off, which misses. On metals the outcome was right for 42 of 43 molecules that react on heating, and 18 of 27 that leave whole, which misses. Another 5 of its slowest cases hadn't ended. No rate was checked for a precursor of Mo, Ru or Hf, on a native oxide, or for any precursor on a layer.", "The layer is one packing in a small periodic cell, on an ideal slab, and a missing molecule repeats in every cell. A real layer has a range of gaps, and boundaries and dirt, and can spread aside to make room. A co-reactant can also change it, as by hydrolysing a silane's remaining ligands. So these numbers don't say whether a real film grows. No barrier in a layer has been checked against a measurement.", "Forty cases on layers were searched again, from another seed and with twice the effort. In r²SCAN+rVV10, 76 bound states moved by 0.06 eV on average (5% of the binding), and three were lower by 0.2 to 0.9 eV. 126 reactions' tops moved by 0.15 eV (13% of their mean distance from the gas's level): 12 were lower by 0.2 to 1.3 eV, and 14 higher by 0.2 to 1.0. So the fastest rate at 250 °C moved over a hundredfold on 17 of 75 faces. Both searches share their potentials and their rules for sites, and can miss the same path.", "Outside the rates, energies are electronic ones, extrapolated to no smearing, with no zero-point, thermal or entropy terms and no spin–orbit coupling. They hold for this slab and coverage, and the slab's size wasn't varied for this case.", "These are calculated steps on ideal slabs, and no forecast of whether or where a film grows, even where the methods agree. A rule that we built on such steps called 22 of 50 published cases of selective deposition rightly (44%), where always saying “no selectivity” gets 25.", "The SiO₂ slab isn't in its lowest form. The values here count from the slab as it was prepared, unless they say otherwise."], "doubts": ["This is one patch of 1.5 nm² of one glass, whose sites differ from each other and from other patches'. It has strained small rings, and hollows about 5 Å deep."], "on_the_full_layer": {"the_layer_alone": {"room_above_the_roomiest_site_Å": 3.4, "gap_eV": {"r²SCAN+rVV10": 5.82, "HSE06-D3(BJ)": 6.9}, "band_edges_from_the_vacuum_eV": {"r²SCAN+rVV10": {"highest_filled": -7.48, "lowest_empty": -1.67}, "HSE06-D3(BJ)": {"highest_filled": -8.35, "lowest_empty": -1.44}}, "dipole_e_Å": -0.34}, "binding": {"value": {"quantity": "adsorption energy of the whole precursor, which is negative where it binds", "eV": {"r²SCAN+rVV10": -0.74, "HSE06-D3(BJ)": -0.84, "optB88-vdW": -0.99, "rev-vdW-DF2": -0.68, "ωB97M-V": -0.85}, "agreement": "The slab's 5 methods with dispersion agree on the sign, and span 0.31 eV, or 42% of r²SCAN+rVV10's value."}, "held_by": "no bond or hydrogen bond, going by distances", "shortest_distances_Å": {"its N to an inhibitor's H": 2.43}, "height_of_its_Hf_above_the_undisturbed_layer's_highest_heavy_atom_Å": 2.2, "bader_charge_of_the_bound_molecule_e": 0.04}, "reactions": [{"sort": "exchange of its NMe₂ with the face's O–H", "equation": "O–H* + HfCp(NMe₂)₃ → O–Hf(C₅H₅)(NMe₂)₂* + HNMe₂"}, {"sort": "an attack at the O that anchors the inhibitor, with a ligand going to the face's Si", "equation": "[CH₃O₃S]* + HfCp(NMe₂)₃ → NMe₂* + [CH₃O₃S]Hf(C₅H₅)(NMe₂)₂", "outcome": "DFT converged a saddle. On the way in between the inhibitors, the potential found no hump that lay above both its own top of the reaction and a level 1.1 eV under the gas.", "doubts": ["Some of these results are doubtful; see the notes after them."], "values": [{"quantity": "energy of the saddle, from the layer and the gas apart", "eV": {"r²SCAN+rVV10": 0.5, "HSE06-D3(BJ)": 0.57, "optB88-vdW": 0.3, "rev-vdW-DF2": 0.75, "ωB97M-V": 0.28}, "agreement": "The slab's 5 methods with dispersion agree on the sign, and span 0.47 eV, or 94% of r²SCAN+rVV10's value."}, {"quantity": "barrier, from the bound precursor to the saddle", "eV": {"r²SCAN+rVV10": 1.24, "HSE06-D3(BJ)": 1.41, "optB88-vdW": 1.29, "rev-vdW-DF2": 1.43, "ωB97M-V": 1.13}, "agreement": "The slab's 5 methods with dispersion span 0.30 eV, or 24% of r²SCAN+rVV10's value."}, {"quantity": "reaction energy with all the products on the surface, from the layer and the gas apart", "eV": {"r²SCAN+rVV10": -1.45, "HSE06-D3(BJ)": -1.45, "optB88-vdW": -1.67, "rev-vdW-DF2": -1.22, "ωB97M-V": -1.64}, "agreement": "The slab's 5 methods with dispersion agree on the sign, and span 0.45 eV, or 31% of r²SCAN+rVV10's value."}, {"quantity": "reaction energy with its last product in the gas, from the layer and the gas apart", "eV": {"r²SCAN+rVV10": -0.83, "HSE06-D3(BJ)": -0.78, "optB88-vdW": -0.81, "rev-vdW-DF2": -0.82, "ωB97M-V": -0.86}, "agreement": "The slab's 5 methods with dispersion agree on the sign, and span 0.08 eV, or 10% of r²SCAN+rVV10's value."}], "states": [{"state": "the reaction's top", "energy_eV": 0.5, "lengths_Å": {"Hf132–O103": 3.77, "N144–Si79": 2.94, "Hf132–N144": 2.23, "O103–Si79": 1.69}, "height_of_its_Hf_above_the_undisturbed_layer's_highest_heavy_atom_Å": 0.8, "bonded_neighbours_Å": {"Si79": "O70 1.60, O80 1.62, O68 1.68, O103 1.69", "O103": "S101 1.55, Si79 1.69", "Hf132": "N153 2.04, N162 2.05, N144 2.23, O102 2.31, C134 2.55, C135 2.57, C133 2.67, C136 2.70, C137 2.74", "N144": "C143 1.46, C145 1.46, Hf132 2.23"}, "bader_charges_e": {"Si79": 3.33, "O103": -1.54, "Hf132": 2.42, "N144": -1.2}, "gap_eV": {"r²SCAN+rVV10": 2.52, "HSE06-D3(BJ)": 3.3}, "dipole_e_Å": -0.58}, {"state": "the products on the surface", "energy_eV": -1.45, "lengths_Å": {"Hf132–O103": 2.36, "N144–Si79": 1.68, "Hf132–N144": 4.91, "O103–Si79": 6.33}, "height_of_its_Hf_above_the_undisturbed_layer's_highest_heavy_atom_Å": 1.1, "bonded_neighbours_Å": {"Si79": "O70 1.64, O80 1.65, O68 1.66, N144 1.68", "O103": "S101 1.49, Hf132 2.36", "Hf132": "N153 2.01, N162 2.06, O102 2.20, O103 2.36, C133 2.48, C134 2.49, C137 2.49, C136 2.53, C135 2.54, C154 2.78, S101 2.90", "N144": "C145 1.46, C143 1.46, Si79 1.68"}, "bader_charges_e": {"Si79": 3.3, "O103": -1.42, "Hf132": 2.41, "N144": -1.59}, "gap_eV": {"r²SCAN+rVV10": 2.93, "HSE06-D3(BJ)": 3.73}, "dipole_e_Å": -0.36}, {"state": "the surface without what leaves", "energy_eV": -0.83, "lengths_Å": {"N144–Si79": 1.72}, "bonded_neighbours_Å": {"Si79": "O70 1.62, O80 1.65, O68 1.65, N144 1.72", "N144": "C143 1.47, C145 1.47, Si79 1.72"}, "bader_charges_e": {"Si79": 3.3, "N144": -1.53}, "gap_eV": {"r²SCAN+rVV10": 4.85, "HSE06-D3(BJ)": 5.79}, "dipole_e_Å": -0.24}], "positions_Å": {"the reaction's top": "O68 11.68 6.19 13.38; O70 9.85 6.35 15.17; Si79 11.44 6.49 15.01; O80 12.07 7.94 15.36; S101 12.53 4.04 16.31; O103 12.60 5.42 15.61; Hf132 12.74 5.85 19.35; C133 13.79 4.46 21.37; C134 13.88 3.73 20.17; C135 14.85 4.37 19.35; C136 15.33 5.50 20.04; C137 14.66 5.57 21.28; H138 13.15 4.23 22.21; H139 13.36 2.81 19.94; H140 15.20 4.03 18.39; H141 16.05 6.20 19.66; H142 14.78 6.33 22.03; C143 10.60 7.72 18.13; N144 11.11 6.36 17.93; C145 9.96 5.48 18.12; H146 9.85 7.98 17.38; H147 10.13 7.83 19.13; H148 11.42 8.43 18.08; H149 9.52 5.61 19.13; H150 9.15 5.70 17.41; H151 10.22 4.42 18.01; C152 14.23 8.57 19.99; N153 13.61 7.67 19.05; C154 14.27 7.74 17.77; H155 13.80 8.48 20.98; H156 15.32 8.39 20.08; H157 14.12 9.62 19.67; H158 15.36 7.55 17.84; H159 13.86 7.00 17.07; H160 14.15 8.72 17.29; C161 10.68 5.00 21.46; N162 11.37 6.11 20.85; C163 11.28 7.30 21.66; H164 11.05 4.78 22.48; H165 9.60 5.20 21.56; H166 10.78 4.09 20.87; H167 11.68 8.16 21.13; H168 11.83 7.20 22.61; H169 10.24 7.53 21.92"}, "notes_on_the_results": {"doubts": ["Its saddle wasn't followed down to the reactants and the products.", "Its saddle is so flat that the precursor's and the reacting atoms' vibrations show no unstable mode, so it may be only a shoulder.", "The surface without what leaves was built afresh from the undisturbed layer, which gave a lower form than the search's own. No path to that form was searched."]}}], "not_searched": ["The clean face's reaction O–H* + HfCp(NMe₂)₃ → O–Hf(NMe₂)₃* + CpH wasn't searched here."], "rates": {"celsius": [150, 250, 350], "gas_pressure_Pa": 10, "log10_collisions_with_a_site_per_second": [4.1, 4.1, 4.0], "the_whole_molecule": {"vibrations": "estimated", "entropy_of_adsorption_J_per_mol_K_at_250_C_and_1_bar": -215, "desorption": {"log10_rate_constant_per_second": {"r²SCAN+rVV10": [11.6, "at once", "at once"], "rev-vdW-DF2": [12.4, "at once", "at once"], "optB88-vdW": [8.6, 10.7, 12.0], "HSE06-D3(BJ)": [10.4, 12.1, "at once"], "ωB97M-V": [10.4, 12.0, "at once"], "spread": [3.8, null, null]}}, "log10_share_of_sites_taken_if_it_did_not_react": {"r²SCAN+rVV10": [-7.5, -9.0, -10.0], "rev-vdW-DF2": [-8.3, -9.6, -10.5], "optB88-vdW": [-4.5, -6.6, -8.0], "HSE06-D3(BJ)": [-6.3, -8.0, -9.2], "ωB97M-V": [-6.2, -8.0, -9.1], "spread": [3.8, 3.0, 2.5]}}, "reactions": [{"equation": "O–H* + HfCp(NMe₂)₃ → O–Hf(C₅H₅)(NMe₂)₂* + HNMe₂"}, {"equation": "[CH₃O₃S]* + HfCp(NMe₂)₃ → NMe₂* + [CH₃O₃S]Hf(C₅H₅)(NMe₂)₂, where the inhibitor's group is in square brackets", "vibrations": "estimated", "over_its_transition_state_from_the_bound_molecule": {"log10_prefactor_per_second_at_250_C": 11.1, "arrhenius_activation_energy_eV_at_250_C": {"r²SCAN+rVV10": 1.28, "rev-vdW-DF2": 1.47, "optB88-vdW": 1.33, "HSE06-D3(BJ)": 1.45, "ωB97M-V": 1.17}, "log10_rate_constant_per_second": {"r²SCAN+rVV10": [-4.1, -1.2, 0.8], "rev-vdW-DF2": [-6.4, -3.0, -0.8], "optB88-vdW": [-4.7, -1.7, 0.4], "HSE06-D3(BJ)": [-6.1, -2.9, -0.6], "ωB97M-V": [-2.8, -0.2, 1.6], "spread": [3.6, 2.8, 2.4]}}, "log10_reverse_rate_constant_per_second": {"r²SCAN+rVV10": [-10.7, -6.1, -3.0], "rev-vdW-DF2": [-11.0, -6.3, -3.2], "optB88-vdW": [-10.9, -6.3, -3.1], "HSE06-D3(BJ)": [-11.5, -6.8, -3.6], "ωB97M-V": [-10.4, -5.9, -2.8], "spread": [1.1, 0.9, 0.8]}, "log10_chance_that_a_colliding_molecule_reacts_before_it_leaves": {"r²SCAN+rVV10": [-15.7, -14.3, -13.3], "rev-vdW-DF2": [-18.8, -16.7, -15.3], "optB88-vdW": [-13.4, -12.4, -11.6], "HSE06-D3(BJ)": [-16.5, -14.9, -13.8], "ωB97M-V": [-13.2, -12.2, -11.5], "spread": [5.6, 4.5, 3.8]}, "log10_rate_per_site_per_second_if_it_were_the_only_reaction": {"r²SCAN+rVV10": [-11.6, -10.2, -9.2], "rev-vdW-DF2": [-14.6, -12.7, -11.3], "optB88-vdW": [-9.2, -8.3, -7.6], "HSE06-D3(BJ)": [-12.4, -10.9, -9.8], "ωB97M-V": [-9.1, -8.1, -7.5], "spread": [5.5, 4.6, 3.8]}}]}}, "on_the_layer_with_one_molecule_missing": {"the_layer_alone": {"room_above_the_roomiest_site_Å": 3.4, "gap_eV": {"r²SCAN+rVV10": 5.86, "HSE06-D3(BJ)": 6.96}, "band_edges_from_the_vacuum_eV": {"r²SCAN+rVV10": {"highest_filled": -7.66, "lowest_empty": -1.81}, "HSE06-D3(BJ)": {"highest_filled": -8.55, "lowest_empty": -1.59}}, "dipole_e_Å": -0.44}, "binding": {"value": {"quantity": "adsorption energy of the whole precursor, which is negative where it binds", "eV": {"r²SCAN+rVV10": -0.76, "HSE06-D3(BJ)": -0.87, "optB88-vdW": -1.05, "rev-vdW-DF2": -0.69, "ωB97M-V": -0.81}, "agreement": "The slab's 5 methods with dispersion agree on the sign, and span 0.36 eV, or 47% of r²SCAN+rVV10's value."}, "held_by": "no bond or hydrogen bond, going by distances", "shortest_distances_Å": {"its H to an inhibitor's O": 2.45}, "height_of_its_Hf_above_the_undisturbed_layer's_highest_heavy_atom_Å": 1.6, "bader_charge_of_the_bound_molecule_e": 0.03}, "reactions": [{"sort": "exchange of its NMe₂ with the face's O–H", "equation": "O–H* + HfCp(NMe₂)₃ → O–Hf(C₅H₅)(NMe₂)₂* + HNMe₂"}, {"sort": "an attack at the O that anchors the inhibitor, with a ligand going to the face's Si", "equation": "[CH₃O₃S]* + HfCp(NMe₂)₃ → NMe₂* + [CH₃O₃S]Hf(C₅H₅)(NMe₂)₂"}], "not_searched": ["The clean face's reaction O–H* + HfCp(NMe₂)₃ → O–Hf(NMe₂)₃* + CpH wasn't searched here."], "rates": {"celsius": [150, 250, 350], "gas_pressure_Pa": 10, "log10_collisions_with_a_site_per_second": [4.1, 4.1, 4.0], "the_whole_molecule": {"vibrations": "estimated", "entropy_of_adsorption_J_per_mol_K_at_250_C_and_1_bar": -215, "desorption": {"log10_prefactor_per_second_at_250_C": 19.1, "arrhenius_activation_energy_eV_at_250_C": {"r²SCAN+rVV10": 0.64, "optB88-vdW": 0.93, "HSE06-D3(BJ)": 0.76, "ωB97M-V": 0.7}, "log10_rate_constant_per_second": {"r²SCAN+rVV10": [11.4, 12.9, "at once"], "rev-vdW-DF2": [12.2, "at once", "at once"], "optB88-vdW": [8.0, 10.1, 11.6], "HSE06-D3(BJ)": [10.1, 11.8, 13.0], "ωB97M-V": [10.8, 12.4, "at once"], "spread": [4.2, null, null]}}, "log10_share_of_sites_taken_if_it_did_not_react": {"r²SCAN+rVV10": [-7.3, -8.8, -9.8], "rev-vdW-DF2": [-8.1, -9.5, -10.4], "optB88-vdW": [-3.9, -6.1, -7.5], "HSE06-D3(BJ)": [-5.9, -7.7, -8.9], "ωB97M-V": [-6.6, -8.3, -9.4], "spread": [4.2, 3.4, 2.9]}}, "reactions": [{"equation": "O–H* + HfCp(NMe₂)₃ → O–Hf(C₅H₅)(NMe₂)₂* + HNMe₂"}, {"equation": "[CH₃O₃S]* + HfCp(NMe₂)₃ → NMe₂* + [CH₃O₃S]Hf(C₅H₅)(NMe₂)₂, where the inhibitor's group is in square brackets", "vibrations": "calculated and estimated", "over_its_transition_state_from_the_bound_molecule": {"log10_prefactor_per_second_at_250_C": 8.7, "log10_rate_constant_per_second": {"r²SCAN+rVV10": [-0.2, 1.5, 2.6], "rev-vdW-DF2": [-2.0, 0.0, 1.4], "optB88-vdW": [-1.0, 0.8, 2.1], "HSE06-D3(BJ)": [-2.4, -0.3, 1.2], "ωB97M-V": [2.9, 4.0, 4.8], "spread": [5.3, 4.3, 3.6]}}, "log10_rate_per_site_per_second_if_it_were_the_only_reaction": {"r²SCAN+rVV10": [-7.5, -7.3, -7.2], "rev-vdW-DF2": [-10.1, -9.5, -9.0], "optB88-vdW": [-4.9, -5.2, -5.4], "HSE06-D3(BJ)": [-8.3, -8.0, -7.8], "ωB97M-V": [-3.7, -4.3, -4.6], "spread": [6.4, 5.2, 4.4]}}]}}, "run_times": ["annealing of the layer with the learned potential PET-MAD and D3(BJ), 2 runs (125 to 131 atoms): 512 to 549 s each on 16 vCPUs (AMD EPYC).", "search for the precursor's poses on the layer with the learned potential PET-MAD and D3(BJ), 2 runs (163 to 169 atoms): 618 to 798 s each on 16 vCPUs (Intel Xeon).", "search for the precursor's reaction in the layer with the learned potential PET-MAD and D3(BJ), 4 runs (163 to 169 atoms): 3,060 to 3,938 s each on 16 vCPUs (Intel Xeon).", "r²SCAN+rVV10 relaxation of a molecule in the DFT code, with the learned potential PET-MAD choosing the steps, 5 runs (37 to 38 atoms): 79 to 270 s each on 16 vCPUs (AMD EPYC, Intel Xeon).", "r²SCAN+rVV10 single point of a molecule in the DFT code, with a search for lower electronic states, 5 runs (37 to 38 atoms): 49 to 423 s each on 16 vCPUs (AMD EPYC, Intel Xeon).", "r²SCAN+rVV10 relaxation, with the learned potential PET-MAD choosing the steps, 22 runs (125 to 169 atoms): 28 to 555 s each on 16 vCPUs (AMD EPYC, Intel Xeon).", "anneals by molecular dynamics, and relaxations with a learned potential, and not DFT, 6 runs (163 to 169 atoms): 84 to 188 s each on one shared H100.", "r²SCAN+rVV10 single point, with a search for lower electronic states, 18 runs (125 to 169 atoms): 52 to 454 s each on 16 vCPUs (AMD EPYC, Intel Xeon).", "r²SCAN+rVV10 search for a saddle in the DFT code, with the learned potential PET-MAD choosing the steps, 7 runs (163 to 169 atoms): 172 to 741 s each on 16 vCPUs (AMD EPYC, Intel Xeon).", "r²SCAN+rVV10 relaxation of a molecule in the DFT code, with the learned potential PET-MAD choosing the steps (10 atoms): 20 s on 8 vCPUs (AMD EPYC).", "r²SCAN+rVV10 single point of a molecule in the DFT code, with a search for lower electronic states (10 atoms): 21 s on 8 vCPUs (AMD EPYC).", "search for a free molecule's chelates with the learned potential PET-MAD and D3(BJ), 4 runs (37 atoms): 110 to 324 s each on 8 vCPUs (AMD EPYC, Intel Xeon).", "rev-vdW-DF2 single point, with a search for lower electronic states, 4 runs (125 to 132 atoms): 50 to 87 s each on 16 vCPUs (AMD EPYC, Intel Xeon).", "optB88-vdW single point, with a search for lower electronic states, 4 runs (125 to 132 atoms): 62 to 114 s each on 16 vCPUs (AMD EPYC, Intel Xeon).", "HSE06-D3(BJ) single point, with a search for lower electronic states, 2 runs (125 to 131 atoms): 14 to 27 s each on one H200.", "ωB97M-V single point, with a search for lower electronic states, 2 runs (125 to 131 atoms): 34 to 35 s each on one H200.", "rev-vdW-DF2 single point of a molecule in the DFT code, with a search for lower electronic states, 3 runs (37 to 38 atoms): 27 to 51 s each on 16 vCPUs (AMD EPYC, Intel Xeon).", "optB88-vdW single point of a molecule in the DFT code, with a search for lower electronic states, 3 runs (37 to 38 atoms): 33 to 50 s each on 16 vCPUs (AMD EPYC).", "HSE06-D3(BJ) single point of a molecule in the DFT code, with a search for lower electronic states (38 atoms): 15 s on one H200.", "ωB97M-V single point of a molecule in the DFT code, with a search for lower electronic states (38 atoms): 43 s on one H200.", "rev-vdW-DF2 single point of a molecule in the DFT code, with a search for lower electronic states (10 atoms): 14 s on 8 vCPUs (AMD EPYC).", "optB88-vdW single point of a molecule in the DFT code, with a search for lower electronic states (10 atoms): 15 s on 8 vCPUs (AMD EPYC).", "HSE06-D3(BJ) single point of a molecule in the DFT code, with a search for lower electronic states (10 atoms): 18 s on 8 vCPUs (AMD EPYC).", "ωB97M-V single point of a molecule in the DFT code, with a search for lower electronic states (10 atoms): 42 s on 8 vCPUs (AMD EPYC).", "HSE06-D3(BJ) single point of a molecule in the DFT code, with a search for lower electronic states (37 atoms): 13 s on one H100.", "ωB97M-V single point of a molecule in the DFT code, with a search for lower electronic states (37 atoms): 24 s on one H100.", "rev-vdW-DF2 single points on 7 structures in the DFT code, with a search for lower electronic states, 2 runs (163 to 169 atoms): 444 to 2,209 s each on 16 vCPUs (AMD EPYC, Intel Xeon).", "optB88-vdW single points on 7 structures in the DFT code, with a search for lower electronic states, 2 runs (163 to 169 atoms): 502 to 2,267 s each on 16 vCPUs (AMD EPYC, Intel Xeon).", "HSE06-D3(BJ) single points on 7 structures in the DFT code, with a search for lower electronic states, 2 runs (163 to 169 atoms): 111 to 122 s each on one H100.", "ωB97M-V single points on 7 structures in the DFT code, with a search for lower electronic states, 2 runs (163 to 169 atoms): 248 to 274 s each on one H100.", "r²SCAN+rVV10 force constants by finite differences in the DFT code, 14 runs (38 to 169 atoms): 220 to 3,269 s each on 16 vCPUs (AMD EPYC, Intel Xeon).", "HSE06-D3(BJ) single point of a molecule in the DFT code, with a search for lower electronic states (37 atoms): 169 s on 16 vCPUs (Intel Xeon).", "ωB97M-V single point of a molecule in the DFT code, with a search for lower electronic states (37 atoms): 202 s on 16 vCPUs (AMD EPYC).", "HSE06-D3(BJ) single point, with a search for lower electronic states, 2 runs (126 to 132 atoms): 202 to 351 s each on 16 vCPUs (AMD EPYC, Intel Xeon).", "ωB97M-V single point, with a search for lower electronic states, 2 runs (126 to 132 atoms): 851 to 1,139 s each on 16 vCPUs (Intel Xeon)."]}